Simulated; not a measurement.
{"step": "HN(CH3)2* → N(CH3)2* + H*", "face": "Mo₃Si(110)", "about": "Part of a network of reactions for the thermal atomic layer deposition of Mo3Si on itself. The slab was cut from the crystal at rev-vdW-DF2's lattice (a = 4.891 Å), and is 6.7 Å thick, with its lowest 44% of atoms held and Si outermost. In rev-vdW-DF2 it had the lowest surface energy of 15 endings of 5 low-index faces that aren't polar, each in its smallest cell, at chemical potentials midway between those of the film's equilibria with its two neighbouring solids. In rev-vdW-DF2's tests of this slab with Cl, CO and an adatom, a finer k-mesh than the energies' moved an energy of adsorption by up to 0.008 eV (0.5%), a wider cell (where the site was the same) by 0.005 eV (0.3%), and more held layers by 0.05 eV (3.1%), where the percentages are of those energies' mean size.", "method": "Plane-wave PAW DFT in our DFT code. rev-vdW-DF2 made the structures and vibrations, from starts that learned potentials proposed, and r²SCAN+rVV10, optB88-vdW and RPBE are single points on those structures. optB88-vdW is close kin to rev-vdW-DF2, so their agreement shows little, and RPBE has no dispersion, so it binds large fragments too weakly. A star marks what is adsorbed. Each fragment is alone in its cell on a clean face, where a film that grows is crowded and rough. Energies are electronic, with no zero-point energy unless they say so. The slab is Mo48Si24, with its lowest 32 atoms held, in a cell of 1.35 nm² by 22.5 Å, with a dipole correction. Its k-mesh is 2×2 shifted for structures and 3×3 shifted for energies, which are extrapolated from a Gaussian smearing of 0.2 eV. Each energy had a search for lower electronic states. rev-vdW-DF2's also tested for a magnet, and the other methods have spin only where it found one. Wavenumbers are with the slab held still, so by the reduced mass the stretch of a bond to one of its atoms is too low, by up to about half where that atom is much the lighter. Reactants and products are each at their lowest found, and apart, from runs that aren't among those timed here. Free molecules and solids were relaxed in rev-vdW-DF2 too, in cells and meshes of their own, and each method has one cutoff for them and the slab. Atoms count as bonded within 1.22 times the sum of their covalent radii plus 0.1 Å, and hollows of different stacking aren't told apart.", "search": "The learned potential PET-MAD began 18 scans and 40 guesses with the bonds half made, and refined the lowest, which it also tried at 24 other places. Another learned potential climbed from 32 copies of the lowest tops. DFT tried 2 of the lowest paths, and a lower one may exist. Moves between sites and conformers are taken to be faster than the step. One calculator jumped between all these structures, which is the likely cause of any warning on its trajectory's energy.", "known_errors": ["Against 15 barriers of small molecules on Ru, Rh, Ir and NiAl, derived from measurements (three are those of functionals that match molecular beams, one of them RPBE), the mean absolute error was 0.41 eV (46% of the mean size) in rev-vdW-DF2, 0.50 (55%) in r²SCAN+rVV10, 0.35 (39%) in optB88-vdW and 0.16 (18%) in RPBE. On average rev-vdW-DF2 put the 7 from the gas 0.56 eV (77%) too low, the 5 splittings on the surface 0.29 eV (31%) too low and the 3 recombinations 0.28 eV (22%) too high. In rev-vdW-DF2, 29 differences between them of over 0.2 eV (0.87 on average) were 58% off, and 86% had the right sign. So rev-vdW-DF2 missed our pass mark (0.2 eV and 25%, with differences under 50% off and 85% right in sign). RPBE met it. Trends between faces are barely tested. No measured case had a halogen, a precursor or a large ligand, or was on Mo or a silicide.", "A random 162 steps were searched again on PET-MAD alone, about three times as hard and from another seed. In rev-vdW-DF2 its top was over 0.1 eV lower (about 14% of a typical barrier) in 24, and that much higher in 11. Only 10 of the lower ones were converged saddles that lead to the products, and those were at most 0.5 eV lower.", "As a test of the program alone, VASP made r²SCAN+rVV10 single points on the same structures for 1099 steps of smaller fragments without spin. Its barriers differed from our DFT code's by a mean 0.004 eV (0.6% of their mean size), and by at most 0.03."], "outcome": "The top is a saddle that was converged on DFT's forces, with a negative curvature along its mode. DFT relaxations from its two sides gave the structures before and after it. Those could stop at 0.05 eV/Å, so either may be a shelf and no true minimum.", "top_above_the_reactants_eV": {"rev-vdW-DF2": 1.14, "r²SCAN+rVV10": 1.23, "optB88-vdW": 1.21, "RPBE": 1.23, "range": "0.09 eV, 7% of their mean size (0.09 eV without RPBE)"}, "top_above_the_free_molecule_eV": {"rev-vdW-DF2": -0.09, "r²SCAN+rVV10": -0.07, "optB88-vdW": -0.05, "RPBE": 0.85, "range": "0.94 eV, 355% of their mean size (0.04 eV without RPBE)", "signs": "differ, but only by RPBE's"}, "reaction_energy_eV": {"rev-vdW-DF2": 0.22, "r²SCAN+rVV10": 0.25, "optB88-vdW": 0.28, "RPBE": 0.42, "range": "0.20 eV, 68% of their mean size (0.06 eV without RPBE)", "signs": "agree"}, "rates": {"about": "By transition-state theory, at kT/h over the highest in free energy of the top and the two sides, with no tunnelling, diffusion or count of equivalent paths. Where two fragments meet, a constant is per site, and is to be multiplied by both coverages. The adsorbate's atoms vibrate harmonically on a rigid slab, with imaginary modes and those under 50 cm⁻¹ raised to that, which understates the entropy of what is loosely bound.", "°C": [200, 300, 400], "forward": {"rev-vdW-DF2_zero_point_change_to_the_top_eV": -0.27, "rev-vdW-DF2_prefactor_over_the_top_at_300_°C_per_s": "1.0e+13", "log10_rate_constant_per_s": {"rev-vdW-DF2": [3.7, 5.4, 6.6], "r²SCAN+rVV10": [2.7, 4.6, 5.9], "optB88-vdW": [2.9, 4.7, 6.0], "RPBE": [2.7, 4.5, 5.9], "range": [1.0, 0.9, 0.7], "range_without_RPBE": [1.0, 0.8, 0.7]}}, "backward": {"rev-vdW-DF2_zero_point_change_to_the_top_eV": -0.11, "rev-vdW-DF2_prefactor_over_the_top_at_300_°C_per_s": "3.0e+13", "log10_rate_constant_per_s": {"rev-vdW-DF2": [4.7, 6.3, 7.5], "r²SCAN+rVV10": [4.0, 5.7, 7.0], "optB88-vdW": [4.5, 6.2, 7.3], "RPBE": [5.8, 7.2, 8.2], "range": [1.8, 1.5, 1.2], "range_without_RPBE": [0.7, 0.6, 0.5]}}, "from_the_gas": {"about": "Of an ideal gas that is trapped at every collision, and then either leaves or takes this step, on 15 sites a nm².", "collisions_per_site_and_s_at_10_Pa": [12000.0, 11000.0, 10000.0], "log10_chance_per_collision": {"rev-vdW-DF2": [-1.7, -2.0, -2.2], "r²SCAN+rVV10": [-1.8, -2.1, -2.3], "optB88-vdW": [-2.1, -2.4, -2.5], "RPBE": [-11.6, -10.2, -9.2], "range": [9.9, 8.2, 7.0], "range_without_RPBE": [0.4, 0.4, 0.3]}}}, "in_rev-vdW-DF2": {"apart": {"HN(CH3)2*": "N to 1 Mo", "N(CH3)2*": "N to 1 Mo and 1 Si", "H*": "H to 3 Mo"}, "along_the_path": {"before": {"eV_against_the_top_on_the_structures_mesh": -1.14, "parting_N5–H6_Å": 1.03, "bonded": "N to 1 Si"}, "top": {"eV_against_the_top_on_the_structures_mesh": 0.0, "parting_N5–H6_Å": 1.57, "bonded": "N to 1 Si"}, "after": {"eV_against_the_top_on_the_structures_mesh": -0.74, "parting_N5–H6_Å": 2.79, "bonded": "N to 1 Si; H to 3 Mo"}}, "at_the_top": {"bonds_to_the_slab_Å": {"N5–Si(s)": [1.86]}, "own_bonds_Å": {"C1–N5": 1.46, "N5–C7": 1.46}, "bader_charge_e": -0.59, "bader_charges_e": {"C1": 0.31, "N5": -1.28, "C7": 0.31}, "work_function_eV": {"clean": 4.7, "with_it": 4.22}, "largest_move_of_a_slab_atom_Å": 0.12, "wavenumbers_cm-1": "1234i 76 100 133 198 201 260 262 318 498 711 804 896 1024 1064 1121 1146 1209 1376 1401 1414 1427 1430 1445 2889 2893 2948 2952 2977 2978", "structure_Å": "C1 0.00 0.00 2.40; H2 0.55 0.73 3.02; H3 -0.60 -0.65 3.06; H4 -0.69 0.55 1.74; N5 0.94 -0.78 1.60; H6 1.49 0.00 0.35; C7 1.98 -1.41 2.40; H8 2.73 -1.88 1.74; H9 1.57 -2.19 3.07; H10 2.49 -0.65 3.02; Si(s) 0.29 -1.69 0.12"}}, "notes": ["No barrier was sought between the gas and its adsorbed state."], "run_times": ["a search for a fragment's poses with the learned potential PET-MAD (82 atoms): 565 s on 16 vCPUs (Intel Xeon).", "a search for a step's saddles with the learned potential PET-MAD (82 atoms): 1,102 s on 16 vCPUs (Intel Xeon).", "rev-vdW-DF2 search for a saddle and its ends in our DFT code, with the learned potential PET-MAD choosing the steps (82 atoms): 533 s on 16 vCPUs (AMD EPYC).", "rev-vdW-DF2 relaxation of a slab in our DFT code (72 atoms): 31 s on 16 vCPUs (AMD EPYC).", "rev-vdW-DF2 single point on a slab in our DFT code, with a search for lower electronic states, 3 runs (72 to 82 atoms): 19 to 598 s each on 16 vCPUs (AMD EPYC, Intel Xeon).", "r²SCAN+rVV10 single point on a slab in our DFT code, with a search for lower electronic states, 2 runs (72 to 82 atoms): 95 to 153 s each on 16 vCPUs (AMD EPYC).", "optB88-vdW single point on a slab in our DFT code, with a search for lower electronic states, 2 runs (72 to 82 atoms): 30 to 48 s each on 16 vCPUs (AMD EPYC).", "RPBE single point on a slab in our DFT code, with a search for lower electronic states, 2 runs (72 to 82 atoms): 39 to 55 s each on 16 vCPUs (AMD EPYC, Intel Xeon).", "searches for saddles and their ends with a learned potential, and not DFT (82 atoms): 34 s on one shared H100.", "rev-vdW-DF2 force constants of an adsorbate by finite differences in our DFT code, 2 runs (82 atoms): 509 to 825 s each on 16 vCPUs (AMD EPYC, Intel Xeon)."]}